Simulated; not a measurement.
{"formula": "Ba12Au6Bi", "space_group": "Im-3", "property": "Bader charges", "method": {"name": "r²SCAN, with Bader's analysis of the density", "program": "our DFT code", "known_error": "In our tests on over 100 crystals, our DFT code's and VASP's mean charges of an element differed by 0.01 e in the median, and by about 0.3 e at most, in perchlorates, where our DFT code's match a calculation with all the electrons."}, "notes": ["A Bader charge is not an oxidation state: in a salt it's usually smaller, and in an alloy it also counts how the atoms share the space.", "Our own script averages the atoms' charges, and gives any maximum of the density on a bond between two like atoms of a non-metal or metalloid to those atoms.", "The values leave out spin–orbit coupling."], "caution": "Some of these results are doubtful; see the notes after them.", "structure": {"cell": {"a": 11.621}, "sites": [["Ba", "24g", 0, 0.1774, 0.3061], ["Au", "12e", 0.1267, 0, 0.5], ["Bi", "2a", 0, 0, 0]], "relaxed_in": "r²SCAN", "starting_structure": "a calculated one from the Alexandria database"}, "values": {"mean_charges_e": null}, "ground_state": {"method": "r²SCAN", "program": "our DFT code", "energy_above_hull_meV_per_atom": 40, "magnetic_order": "none", "kind_of_order_is_decided_in_this_method": false}, "notes_on_the_results": {"notes": ["A run for this analysis departs from the ground state's: a moment differs by 0.39 μB. So one of the two isn't converged, or they are in different states. For that reason its figures, which follow, don't count as the crystal's values.", "Bader charges, in e, as each element's mean: Ba +0.96, Au −1.46 and Bi −2.01.", "The density has maxima away from the nuclei, whose 0.74 electrons per formula unit belong to no atom.", "The atoms' regions have mean volumes, in Å³, of: Ba 37.3, Au 41.1 and Bi 71.9. They leave out 2% of the cell, where the density is under 0.001 electrons per bohr³ or belongs to no atom.", "The remaining notes are on the crystal's structure and ground state.", "No moments are counted, by the atomic spheres and the net moment, but the run that gives the ground state's energy is spin-polarised, which the real crystal may not be. Its spin density's absolute value adds up to 0.21 μB per atom. Other results here may be for a state without spin. A rougher run with a net moment of 2 μB held in the primitive cell lay 6.2 meV per atom lower, so a state with moments probably lies lower."]}, "run_times": {"this_property": ["Our DFT code, r²SCAN single point with Bader charges (19 atoms, 5×5×5 k-mesh, spin-polarised): 82 s on 16 vCPUs (Intel Xeon)."]}}